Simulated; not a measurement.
{"formula": "PdO2", "space_group": "P4_2/mnm", "property": "effective masses", "method": {"name": "HSE06 without spin–orbit coupling or phonons, as the bare bands' conductivity masses, averaged over each edge's carriers at 300 K", "program": "dft"}, "notes": ["Coordinates of k are in the reciprocal axes of the conventional cell.", "The remaining notes are on the crystal's structure and ground state.", "A real form can lie above another if it is made at high pressure or temperature. DFT can also misrank two forms, as r²SCAN puts rutile above anatase, and hcp Co above bcc.", "Without a U, r²SCAN can turn an insulating oxide or halide with moments into a metal.", "r²SCAN can give a metal moments that are too large, or that the real one lacks, and can choose the wrong order."], "caution": "Some of these results are doubtful; see the notes after them.", "values": {"electron_mass_mₑ": 0.23, "electron_mass_in_the_lightest_direction_mₑ": 0.18, "electron_mass_in_the_heaviest_direction_mₑ": 0.43, "electron_density_of_states_mass_mₑ": 0.24, "effective_density_of_conduction_states_at_300_K_per_cm3": 2.9e+18, "hole_mass_mₑ": 2.1, "hole_mass_in_the_lightest_direction_mₑ": 1.4, "hole_mass_in_the_heaviest_direction_mₑ": 2.7, "hole_density_of_states_mass_mₑ": 6.9, "effective_density_of_valence_states_at_300_K_per_cm3": 4.6e+20}, "structure": {"cell": {"a": 4.523, "c": 3.137}, "sites": [["Pd", "2a", 0, 0, 0], ["O", "4f", 0.3081, 0.3081, 0]], "relaxed_in": "r²SCAN", "starting_structure": "a calculated one from the Materials Project"}, "ground_state": {"method": "r²SCAN", "program": "dft", "energy_above_hull_meV_per_atom": 47, "magnetic_order": "ferromagnetic", "kind_of_order_is_decided_in_this_method": false}, "notes_on_the_results": {"notes": ["Electrons at 300 K, from the DFT code's levels in HSE06, without spin–orbit coupling, which isn't set up here for magnets. The sums are on a k-mesh of 74,088 points, which is filled where there are carriers. HSE06's levels were found at 54 distinct points, and give a gap of 0.43 eV. The electrons lie in one valley at Γ.", "Over all their valleys, the conductivity mass is 0.18 mₑ in the ab plane and 0.43 along c, with a harmonic mean of 0.23. The density-of-states mass is 0.24 mₑ, and so the complexity factor is 1.1, which is that mass over the conductivity mass's harmonic mean in all three directions, both unrounded, to the power 3/2. Among the calculated states within 0.1 eV of the edge, the next band of its spin lies at least 3.89 eV higher at the same wavevector.", "The density-of-states mass is that of one band with both spins which would hold as many carriers. The masses are averaged over any magnetic domains, with the moments held in their order, which a real crystal may have lost at 300 K.", "The least direct gap is only 0.52 eV. Light masses often go nearly as that gap, and then share HSE06's error in it. Their mean at 300 K can be well above the mass at the edge itself.", "Holes at 300 K, from the DFT code's levels in HSE06, without spin–orbit coupling, which isn't set up here for magnets. The sums are on a k-mesh of 3,168 points, which is filled where there are carriers. HSE06's levels were found at 218 distinct points, and give a gap of 0.41 eV. The holes lie in four valleys near k = (0.21, 0.21, 0.5). Another maximum is 0.07 eV further from the gap, in one valley at M.", "Over all their valleys, the conductivity mass is 2.74 mₑ in the ab plane and 1.43 along c, with a harmonic mean of 2.10. The density-of-states mass is 6.90 mₑ, and so the complexity factor is 6.0, which is that mass over the conductivity mass's harmonic mean in all three directions, both unrounded, to the power 3/2. Somewhere among the calculated states within 0.1 eV of the edge and the valleys within 0.2 eV, the band meets the next of its spin.", "HSE06 can misplace one valley against another by 0.1 eV. The assured values, the least that are left with any one moved that far, though none beyond 0.2 eV is moved towards the edge, are 5.55 mₑ for the density-of-states mass and 4.3 for the complexity factor. With such a move either way, of the farther valleys too, or with none, the conductivity mass is estimated at 1.42 to 1.70 mₑ in whichever direction is then lightest, and 2.37 to 2.76 in the heaviest.", "HSE06 loses the moments that r²SCAN has, so its gap is that of a state without any.", "The remaining notes are on the crystal's structure and ground state.", "The crystal lies 47 meV per atom above another structure of this formula, one built by analogy with a form of PtO₂, in space group Pnnm.", "The magnetic order is undecided, since the lowest states are too close to rank with confidence."], "on_the_method": {"known_error": "We have no test on magnets or on so narrow a gap, and in our tests on 15 crystals without moments and with gaps over 1 eV, HSE06's electron masses were typically 10% from the measured ones, while holes' are less sure."}}, "run_times": {"this_property": ["HSE06 single point with band energies, 25 runs (6 atoms, 250 k-points, spin-polarised): from 24 s (bands at 2 k-points) to 6.2 min (bands at 26 k-points) on 16 vCPUs, summing to 57 min.", "PBEsol+U single point (6 atoms, 54 k-points, spin-polarised): 2 s on 4 vCPUs (AMD EPYC).", "HSE06 single point (6 atoms, 250 k-points, spin-polarised): 30 s on 16 vCPUs (AMD EPYC).", "Together these used 15 vCPU-hours."]}}